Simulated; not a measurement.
{"formula": "ZrNiAs", "space_group": "P6_3/mmc", "property": "Bader charges", "method": {"name": "r²SCAN, with Bader's analysis of the density", "program": "our DFT code", "known_error": "In our tests on over 100 crystals, our DFT code's and VASP's mean charges of an element differed by 0.01 e in the median, and by about 0.3 e at most, in perchlorates, where our DFT code's match a calculation with all the electrons."}, "notes": ["A Bader charge is not an oxidation state: in a salt it's usually smaller, and in an alloy it also counts how the atoms share the space.", "Our own script averages the atoms' charges, and gives any maximum of the density on a bond between two like atoms of a non-metal or metalloid to those atoms.", "Electrons between the atoms, as in an electride, count as an atom's unless the density has a maximum there."], "structure": {"cell": {"a": 3.936, "c": 14.213}, "sites": [["Zr", "2a", 0, 0, 0], ["Zr", "2b", 0, 0, 0.25], ["Ni", "4f", "1/3", "2/3", 0.1527], ["As", "4f", "1/3", "2/3", 0.6163]], "relaxed_in": "r²SCAN", "starting_structure": "a calculated one from the Alexandria database"}, "values": {"mean_charges_e": {"Zr": 1.67, "Ni": -0.55, "As": -1.12}, "mean_basin_volumes_Å3": {"Zr": 13.7, "Ni": 13.6, "As": 20.4}}, "ground_state": {"method": "r²SCAN", "program": "our DFT code", "energy_above_hull_meV_per_atom": 0, "magnetic_order": "none"}, "run_times": {"this_property": ["Our DFT code, r²SCAN single point with Bader charges (12 atoms, 676 k-points): 51 s on 4 vCPUs (Intel Xeon)."]}}